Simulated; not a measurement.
{"conductor": "HfSi2 (C49)", "space_group": "Cmcm (63)", "shape": "a free-standing (110) film with both faces ending in Si that, as cut, lies 0.38 Å above the next layer, of Si", "atoms_in_the_bare_cut's_repeat": "Hf10Si22", "nominal_thickness_nm_at_r²SCAN's_lattice": 1.89, "series": ["The (110) films of HfSi2 (C49) with both faces ending in Si that, as cut, lies 0.38 Å above the next layer, of Si", "Conductors' bare films of about 1.8 nm in thickness"], "about": "The ballistic conductance counts the channels that are open along the current, with the atoms at rest. It's the most that this perfect periodic structure could pass, with ideal contacts, and isn't a resistivity: a real line conducts far less once it's longer than a mean free path, and roughness can scatter its surface's states most.", "method": "Plane-wave PAW DFT in VASP, in r²SCAN, PBEsol, RPBE and PBEsol+SOC, at 450 eV, with the datasets Si and Hf_pv, about 15 Å of vacuum and no dipole correction. The structure is r²SCAN's, and in PBEsol and RPBE it's scaled evenly to that method's own bulk volume, without being relaxed again. PBEsol+SOC adds spin–orbit coupling to PBEsol's converged potential, without further self-consistency. The self-consistent run, which gives the work function, has a Gaussian smearing of 0.06 eV, and k-points that span 60 Å or more. In its fixed potential we took the bands and their slopes at 78 k-points in r²SCAN. Our own script then continued each level linearly across its cell of that mesh, found the chemical potential at 300 K, and averaged the number of open channels over the electrons' energies. The bulk's values are calculated likewise, along the same direction. The nominal thickness is that of a layer that holds the conductor's atoms at the bulk's mean volume for an atom. The excess energy is at 0 K, over as much of the bulk crystal as its atoms make, with the rest as diamond Si. That is a lower bound, as the conductor may form a richer compound before it can stand beside that element. 1 fΩ m² is 10⁻¹⁵ Ω m², and one quantum is 77.5 µS.", "structure_found_by": "It's a flat cut through the crystal. It keeps r²SCAN's bulk lattice along its plane, in the shortest repeat. PBEsol relaxed all its atoms, both as cut and from a shaken start with no symmetry. The shaken one ended no lower, to within 9 meV, so r²SCAN then relaxed the other. Longer repeats and other packings weren't searched, so it needn't be the lowest form, and a real film might reconstruct or break up. r²SCAN's relaxation has 0.1 eV of smearing, and k-points that span 40 Å or more. With those it also tried a start with parallel moments and one with mixed signs. No moment of 0.1 μB stayed that lowers the cell by 3 meV, so the final runs start with no spin.", "tests": "Our sums gave free electrons' exact conductance within 1% in one, two and three dimensions, but they can miscount at a node or a small gap, usually upwards, unless the mesh there is very fine. Several metals' bulk conductances are within about 1% of those that a second code, our DFT code, gave by another method, and CoSi's and CuAl2's within 3%. A finer mesh moved most tested bulks' by at most about 1%. In seven films, of Cu, Ru, Mo, NiAl, MoP, CoSi and NbAs, a cutoff of 600 eV, 5 Å more vacuum, denser k-points or a finer mesh for the bands moved r²SCAN's conductance by at most 1.1%, its excess energy by 0.4% and its work function by 0.03 eV (0.7%). ", "lab_check": "The conductance hasn't been checked against measurements. The work functions missed our check, on 24 clean faces of ten elements, in films of 1.5 nm or more, against Derry, Kern and Worth's recommended values (as arXiv:1902.07811 quotes them). On average r²SCAN's were 0.28 eV (5.9%) off, PBEsol's 0.20 eV (4.2%) and RPBE's 0.41 eV (8.7%), mostly too low, where our mark was 5%. Their changes between faces were 38 to 43% off, against a mark of 35%, though about 89% had the right sign.", "results": {"r²SCAN": {"ballistic_conductance_along": {"[001]": {"in_quanta_of_2e2_over_h_per_nm_of_width": 6.0, "per_area_of_the_cross_section_per_fOhm_m2": 0.246, "the_bulk's_per_fOhm_m2": 0.417, "over_the_bulk's": 0.588, "quanta_with_the_chemical_potential_shifted_by_eV": {"-0.2": 6.26, "-0.1": 6.64, "+0.1": 5.91, "+0.2": 6.14}, "conductivity_over_the_bulk's_if_all_states_had_one_lifetime": 0.298}, "[1-10]": {"in_quanta_of_2e2_over_h_per_nm_of_width": 4.26, "per_area_of_the_cross_section_per_fOhm_m2": 0.174, "the_bulk's_per_fOhm_m2": 0.243, "over_the_bulk's": 0.719, "quanta_with_the_chemical_potential_shifted_by_eV": {"-0.2": 3.82, "-0.1": 4.17, "+0.1": 3.71, "+0.2": 3.83}, "conductivity_over_the_bulk's_if_all_states_had_one_lifetime": 0.425}}, "density_of_states_at_the_chemical_potential_per_eV_and_atom_of_the_conductor": 0.251, "the_bulk's_density_of_states": 0.216, "work_function_eV": 4.93, "excess_energy_eV_per_atom": 0.179, "excess_energy_per_nominal_surface_J_m2": 1.67}, "PBEsol": {"lengths_scaled_by": 0.9942, "ballistic_conductance_along": {"[001]": {"in_quanta_of_2e2_over_h_per_nm_of_width": 6.2, "per_area_of_the_cross_section_per_fOhm_m2": 0.255, "the_bulk's_per_fOhm_m2": 0.422, "over_the_bulk's": 0.606, "quanta_with_the_chemical_potential_shifted_by_eV": {"-0.2": 6.22, "-0.1": 6.88, "+0.1": 6.02, "+0.2": 6.39}, "conductivity_over_the_bulk's_if_all_states_had_one_lifetime": 0.304}, "[1-10]": {"in_quanta_of_2e2_over_h_per_nm_of_width": 4.53, "per_area_of_the_cross_section_per_fOhm_m2": 0.186, "the_bulk's_per_fOhm_m2": 0.259, "over_the_bulk's": 0.721, "quanta_with_the_chemical_potential_shifted_by_eV": {"-0.2": 3.68, "-0.1": 4.52, "+0.1": 4.44, "+0.2": 3.98}, "conductivity_over_the_bulk's_if_all_states_had_one_lifetime": 0.418}}, "density_of_states_at_the_chemical_potential_per_eV_and_atom_of_the_conductor": 0.273, "the_bulk's_density_of_states": 0.227, "work_function_eV": 4.88, "excess_energy_eV_per_atom": 0.182, "excess_energy_per_nominal_surface_J_m2": 1.72}, "RPBE": {"lengths_scaled_by": 1.0101, "ballistic_conductance_along": {"[001]": {"in_quanta_of_2e2_over_h_per_nm_of_width": 6.01, "per_area_of_the_cross_section_per_fOhm_m2": 0.243, "the_bulk's_per_fOhm_m2": 0.429, "over_the_bulk's": 0.567, "quanta_with_the_chemical_potential_shifted_by_eV": {"-0.2": 6.17, "-0.1": 6.63, "+0.1": 6.05, "+0.2": 6.42}, "conductivity_over_the_bulk's_if_all_states_had_one_lifetime": 0.289}, "[1-10]": {"in_quanta_of_2e2_over_h_per_nm_of_width": 4.23, "per_area_of_the_cross_section_per_fOhm_m2": 0.172, "the_bulk's_per_fOhm_m2": 0.25, "over_the_bulk's": 0.686, "quanta_with_the_chemical_potential_shifted_by_eV": {"-0.2": 3.77, "-0.1": 4.19, "+0.1": 3.62, "+0.2": 3.97}, "conductivity_over_the_bulk's_if_all_states_had_one_lifetime": 0.415}}, "density_of_states_at_the_chemical_potential_per_eV_and_atom_of_the_conductor": 0.276, "the_bulk's_density_of_states": 0.244, "work_function_eV": 4.77, "excess_energy_eV_per_atom": 0.15, "excess_energy_per_nominal_surface_J_m2": 1.38}, "PBEsol+SOC": {"lengths_scaled_by": 0.9942, "ballistic_conductance_along": {"[001]": {"in_quanta_of_2e2_over_h_per_nm_of_width": 5.86, "per_area_of_the_cross_section_per_fOhm_m2": 0.241, "the_bulk's_per_fOhm_m2": 0.416, "over_the_bulk's": 0.58, "quanta_with_the_chemical_potential_shifted_by_eV": {"-0.2": 6.0, "-0.1": 6.3, "+0.1": 5.88, "+0.2": 6.3}, "conductivity_over_the_bulk's_if_all_states_had_one_lifetime": 0.29}, "[1-10]": {"in_quanta_of_2e2_over_h_per_nm_of_width": 3.89, "per_area_of_the_cross_section_per_fOhm_m2": 0.16, "the_bulk's_per_fOhm_m2": 0.253, "over_the_bulk's": 0.632, "quanta_with_the_chemical_potential_shifted_by_eV": {"-0.2": 3.58, "-0.1": 3.93, "+0.1": 3.88, "+0.2": 3.66}, "conductivity_over_the_bulk's_if_all_states_had_one_lifetime": 0.352}}, "density_of_states_at_the_chemical_potential_per_eV_and_atom_of_the_conductor": 0.267, "the_bulk's_density_of_states": 0.231}}, "agreement_on_the_conductance_per_area": {"[001]": {"range_across_methods_as_percent_of_their_mean": 6, "it_is": "below the bulk's in every method"}, "[1-10]": {"range_across_methods_as_percent_of_their_mean": 15, "it_is": "below the bulk's in every method"}}, "inside_the_film": {"about": "In r²SCAN. The shares of the conductance along [001] weigh each state by its projections on the atoms' spheres, which favour d orbitals.", "layers": 32, "spacings_of_the_top_layers_in_the_bulk_and_here_A": [[0.377, 0.297], [0.698, 0.95], [0.513, 0.383]], "percent_of_the_conductance_by_layer_from_the_top": [["Si", 4.6], ["Si", 3.3], ["Si", 3.4], ["Hf", 8.0], ["Hf", 7.7], ["Si", 1.4], ["Si", 1.3], ["Si", 1.1], ["Si", 1.6], ["Hf", 4.3], ["Hf", 4.3], ["Si", 0.9], ["Si", 1.0], ["Si", 1.1], ["Si", 1.0], ["Hf", 4.9], ["Hf", 4.9], ["Si", 1.0], ["Si", 1.1], ["Si", 1.0], ["Si", 0.9], ["Hf", 4.3], ["Hf", 4.3], ["Si", 1.6], ["Si", 1.1], ["Si", 1.3], ["Si", 1.4], ["Hf", 7.7], ["Hf", 8.0], ["Si", 3.4], ["Si", 3.3], ["Si", 4.6]]}, "structure_in_r²SCAN": {"repeat_A": [[3.6376, 0.0, 0.0], [0.0, 7.5188, 0.0]], "currents'_directions": {"[001]": [1.0, 0.0, 0.0], "[1-10]": [0.0, 1.0, 0.0]}, "atoms_A": [["Si", 2.728, 4.039, 7.427], ["Si", 0.909, 2.648, 7.724], ["Si", 2.728, 0.024, 8.674], ["Hf", 0.909, 5.428, 9.057], ["Hf", 2.728, 2.475, 9.862], ["Si", 0.909, 0.394, 10.294], ["Si", 2.728, 5.228, 10.995], ["Si", 0.909, 3.716, 11.382], ["Si", 2.728, 0.867, 12.133], ["Hf", 0.909, 6.338, 12.651], ["Hf", 2.728, 3.361, 13.365], ["Si", 0.909, 1.307, 13.875], ["Si", 2.728, 6.04, 14.591], ["Si", 0.909, 4.542, 14.962], ["Si", 2.728, 1.764, 15.663], ["Hf", 0.909, -0.283, 16.178], ["Hf", 2.728, 4.242, 16.922], ["Si", 0.909, 2.194, 17.437], ["Si", 2.728, 6.936, 18.138], ["Si", 0.909, 5.438, 18.509], ["Si", 2.728, 2.651, 19.225], ["Hf", 0.909, 0.598, 19.735], ["Hf", 2.728, 5.139, 20.449], ["Si", 0.909, 3.092, 20.967], ["Si", 2.728, 0.243, 21.718], ["Si", 0.909, 6.25, 22.105], ["Si", 2.728, 3.565, 22.806], ["Hf", 0.909, 1.483, 23.238], ["Hf", 2.728, 6.05, 24.043], ["Si", 0.909, 3.935, 24.426], ["Si", 2.728, 1.311, 25.376], ["Si", 0.909, -0.08, 25.673]]}, "run_times": ["r²SCAN relaxation of a bulk crystal, in VASP, 4 runs (2 to 6 atoms): 14 to 372 s each on 16 vCPUs (AMD EPYC, Intel Xeon).", "r²SCAN bands of a bulk crystal, in VASP (6 atoms): 3,902 s on 32 vCPUs (Intel Xeon).", "PBEsol relaxation of a bulk crystal, in VASP, 4 runs (2 to 6 atoms): 5 to 197 s each on 16 vCPUs (Intel Xeon).", "PBEsol bands of a bulk crystal, in VASP (6 atoms): 1,772 s on 32 vCPUs (Intel Xeon).", "RPBE relaxation of a bulk crystal, in VASP, 4 runs (2 to 6 atoms): 10 to 312 s each on 16 vCPUs (AMD EPYC, Intel Xeon).", "RPBE bands of a bulk crystal, in VASP (6 atoms): 1,816 s on 32 vCPUs (AMD EPYC).", "PBEsol bands with spin–orbit coupling of a bulk crystal, in VASP (6 atoms): 18,335 s on 32 vCPUs (AMD EPYC).", "PBEsol relaxation of a film, in VASP, 2 runs (32 atoms): 1,413 to 1,502 s each on 32 vCPUs (AMD EPYC, Intel Xeon).", "r²SCAN relaxation of a film, in VASP (32 atoms): 1,744 s on 32 vCPUs (AMD EPYC).", "r²SCAN single point of a film, in VASP, 2 runs (32 atoms): 915 to 1,976 s each on 32 vCPUs (AMD EPYC).", "r²SCAN bands of a film, in VASP (32 atoms): 4,474 s on 32 vCPUs (AMD EPYC).", "r²SCAN single point of a bulk crystal, in VASP, 2 runs (2 to 6 atoms): 27 to 1,259 s each on 16 vCPUs (AMD EPYC).", "PBEsol bands of a film, in VASP (32 atoms): 1,488 s on 32 vCPUs (AMD EPYC).", "PBEsol single point of a bulk crystal, in VASP, 2 runs (2 to 6 atoms): 9 to 441 s each on 16 vCPUs (Intel Xeon).", "RPBE bands of a film, in VASP (32 atoms): 2,095 s on 32 vCPUs (AMD EPYC).", "RPBE single point of a bulk crystal, in VASP, 2 runs (2 to 6 atoms): 9 to 530 s each on 16 vCPUs (AMD EPYC).", "PBEsol bands with spin–orbit coupling of a film, in VASP (32 atoms): 3,977 s on 32 vCPUs (Intel Xeon)."]}